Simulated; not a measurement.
{"formula": "Ni3Rh4Ir2", "space_group": "C2/m", "property": "magnetic moments under pressure", "method": {"name": "r²SCAN, from cells of slightly less and more volume with the shape and atoms relaxed, at 0 K", "program": "dft", "known_error": "In our tests of r²SCAN on three strongly magnetic metals, the net moment's fall with pressure was within 12% of the measured one in two of them, but three times too small in YFe₂, and in 29 crystals whose d ln m/d ln V was 1 or more, another meta-GGA found no magnetic order in half, and typically differed by a factor of two in the rest."}, "notes": ["The values leave out spin–orbit coupling.", "The remaining notes are on the crystal's structure and ground state.", "r²SCAN can give a metal moments that are too large, or that the real one lacks, and can choose the wrong order."], "structure": {"cell": {"a": 8.376, "b": 3.715, "c": 7.908, "beta": 108.89}, "sites": [["Ni", "2a", 0, 0, 0], ["Ni", "4i", 0.3324, 0, 0.4439], ["Rh", "4i", 0.0023, 0, 0.3401], ["Rh", "4i", 0.3355, 0, 0.7766], ["Ir", "4i", 0.3332, 0, 0.1121]], "relaxed_in": "r²SCAN", "starting_structure": "a calculated one from the Alexandria database"}, "values": {"log_moment_slope_with_log_volume": 3.84, "hydrostatic_bulk_modulus_GPa": 261}, "ground_state": {"method": "r²SCAN", "program": "dft", "energy_above_hull_meV_per_atom": 36, "magnetic_order": "ferromagnetic"}, "notes_on_the_results": {"notes": ["With 2% less and more volume (steps of 0.02 in ln V), and the shape and atoms relaxed, in the same magnetic order, the pressure changes by +5.49 and −4.96 GPa, which is a bulk modulus of 261 GPa. Each 1% of volume changes a by 0.34%, b by 0.29% and c by 0.37%, and the angles too.", "The integral of the spin density's size, which is 0.51 μB per atom, changes by −7.81% when squeezed and by +7.56% when stretched, so d ln m/d ln V is 3.84. The net moment changes by −0.313 and +0.303 μB per formula unit."]}, "run_times": {"this_property": ["r²SCAN relaxation in a fixed cell, 7 runs (9 atoms, 800 k-points, spin-polarised): from 27 s (3 steps) to 2.2 min (4 steps) on 16 vCPUs, summing to 8.5 min."]}}